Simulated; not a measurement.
{"formula": "SrCaLaSbO6", "space_group": "Pc", "property": "Seebeck coefficient against doping and temperature", "of": {"carriers": "electrons"}, "method": {"name": "Boltzmann equation at a constant relaxation time, on HSE06's bands with spin–orbit coupling, as our own script fitted them to its levels and r²SCAN's", "program": "The DFT code and BoltzTraP2 26.3.1", "known_error": "In our only tests with gaps over 1 eV in r²SCAN, on three oxides and TiCoSb, whose gaps reach 2.2 eV, it fell short of all 14 measured coefficients, typically by a third. Our checks add no k-points between the lines that a note describes, so a value can occasionally be off by several times what they show, above all where many bands cross near an edge, as in a supercell."}, "notes": ["Each mass is that of one parabolic band with as many electrons and the same conductivity or Seebeck coefficient.", "The values without an axis are for grains of all orientations side by side. In so low a symmetry the axes are the conductivity's principal ones, which are found anew at each doping and temperature.", "While one sign of carrier conducts, the coefficient depends on how the relaxation time changes with energy, and not on its length. The second set of values has scattering in proportion to the density of states, which in doped crystals missed measurements by more, nearly always falling short, and sometimes had the wrong sign.", "The highest power factor is sought among the dopings of 10¹⁷ to 10²¹ per cm³ that give the coefficient the carriers' own sign, and leave the Fermi level within 0.5 eV of the gap.", "Doping only moves the Fermi level in the static crystal's bands, which is crude at 10²¹ per cm³. Phonon drag and polarons are left out, and whether the crystal can be so doped or so heated isn't calculated.", "The remaining notes are on the crystal's structure and ground state.", "The gap in r²SCAN is typically 20 to 30% too narrow, by our tests."], "structure": {"cell": {"a": 5.767, "b": 5.931, "c": 10.051, "beta": 124.88}, "sites": [["Sr", "2a", 0, 0.2077, 0], ["Ca", "2a", 0.2615, 0.2449, 0.7501], ["La", "2a", 0.5228, 0.3019, 0.4978], ["Sb", "2a", 0.7616, 0.2488, 0.2505], ["O", "2a", 0.0984, 0.2163, 0.4804], ["O", "2a", 0.4425, 0.291, 0.0194], ["O", "2a", 0.5315, 0.0674, 0.3018], ["O", "2a", 0.6254, 0.481, 0.8066], ["O", "2a", 0.878, 0.0326, 0.6934], ["O", "2a", 0.9918, 0.4433, 0.2071]], "relaxed_in": "r²SCAN", "starting_structure": "a calculated one from the Alexandria database"}, "values": {"net_doping_per_cm3": [1e+18, 1e+19, 1e+20, 1e+21], "seebeck_coefficient_microvolt_per_K": {"300 K": [-406, -216, -70, -23], "600 K": [-499, -304, -130, -51], "900 K": [-558, -362, -180, -77]}, "seebeck_coefficient_with_scattering_by_density_of_states_microvolt_per_K": {"300 K": [-356, -170, -41, 33], "600 K": [-445, -250, -82, 46], "900 K": [-495, -299, -115, 33]}, "seebeck_coefficient_by_axis_microvolt_per_K": {"best conducting": {"300 K": [-406, -216, -71, -27], "600 K": [-500, -305, -133, -57], "900 K": [-562, -366, -185, -85]}, "second": {"300 K": [-406, -216, -70, -27], "600 K": [-499, -303, -128, -55], "900 K": [-558, -361, -178, -79]}, "third": {"300 K": [-405, -215, -69, -15], "600 K": [-498, -302, -128, -37], "900 K": [-555, -358, -176, -65]}}, "conductivity_over_relaxation_time_1e18_per_ohm_m_s": {"300 K": [0.053, 0.52, 4.8, 27], "600 K": [0.05, 0.49, 4.6, 26], "900 K": [0.045, 0.45, 4.1, 24]}, "conductivity_over_relaxation_time_by_axis_1e18_per_ohm_m_s": {"best conducting": {"300 K": [0.057, 0.56, 5.2, 31], "600 K": [0.053, 0.53, 5.0, 30], "900 K": [0.049, 0.48, 4.5, 28]}, "second": {"300 K": [0.052, 0.52, 4.8, 26], "600 K": [0.049, 0.49, 4.5, 25], "900 K": [0.044, 0.44, 4.1, 23]}, "third": {"300 K": [0.05, 0.5, 4.5, 24], "600 K": [0.047, 0.46, 4.3, 22], "900 K": [0.042, 0.41, 3.8, 20]}}, "fermi_level_above_the_conduction_band_bottom_eV": {"300 K": [-0.06, 0.01, 0.14, 0.48], "600 K": [-0.17, -0.05, 0.12, 0.45], "900 K": [-0.31, -0.13, 0.09, 0.42]}, "conductivity_mass_in_electron_masses": {"300 K": [0.53, 0.54, 0.58, 1.0], "600 K": [0.57, 0.57, 0.61, 1.1], "900 K": [0.63, 0.63, 0.68, 1.2]}, "seebeck_mass_in_electron_masses": {"300 K": [0.5, 0.51, 0.52, 0.78], "600 K": [0.52, 0.52, 0.54, 0.85], "900 K": [0.55, 0.55, 0.58, 0.89]}, "highest_power_factor_over_relaxation_time_1e10_W_per_m_K2_s": {"300 K": 2.9, "600 K": 7.8, "900 K": null}, "doping_at_that_power_factor_per_cm3": {"300 K": 3e+19, "600 K": 9e+19, "900 K": null}, "seebeck_coefficient_at_that_power_factor_microvolt_per_K": {"300 K": -129, "600 K": -137, "900 K": null}, "gap_of_these_bands_eV": 5.72}, "ground_state": {"method": "r²SCAN", "program": "dft", "energy_above_hull_meV_per_atom": 0, "magnetic_order": "none"}, "notes_on_the_results": {"notes": ["The bands are r²SCAN's, corrected by a fit to HSE06's own levels at 38 k-points. Near the edges the fit misses a point that is left out of it by about 5 meV, on average.", "The bands have a gap of 5.72 eV, against a gap of 4.66 eV in r²SCAN with spin–orbit coupling. HSE06 places f bands only roughly, so these results would be unreliable if the narrow f bands of La lay near a band edge, which this calculation doesn't tell.", "Within 0.3 eV of their bottom, the conduction bands have minima at Γ (one valley).", "The sums count the calculated bands' states within 1.2 eV of the band edges, with BoltzTraP2's limit on the Fermi function's argument (fd._FD_XMAX) set to 60. For the second set, our script finds the mean squared velocity at each energy in bins of 0.005 meV, on up to eight randomly shifted k-meshes.", "BoltzTraP2 interpolated the bands from 607 k-points that symmetry leaves distinct, and misses further points near the edges by about 1 meV. The crystal's lattice planes lie up to 8.2 Å apart, so each k-point near a band edge was put on a line of 12 across the zone, at right angles to those planes. As a check, the sums were repeated with lines of half as many, and with a Fourier series that is smoother from one line to the next, each time with other random shifts. That changes the given tables of Seebeck coefficients and conductivities by 2% or less, with a coefficient's size taken as at least 86 μV/K and at most 500. Any that it changes by over 5%, or doesn't give, is null, as is an axis's coefficient wherever its conductivity is. So is any mass or power factor that rests on one, or itself changes by over 10%, or whose best doping isn't settled."]}, "run_times": {"this_property": ["r²SCAN+SOC single point with band energies, 7 runs (20 atoms, 36 k-points): from 21 s (bands at 5 k-points) to 86 s (bands at 74 k-points) on 16 vCPUs (AMD EPYC), summing to 6.0 min.", "Gaussian-process model of a hybrid's correction to the bands, 3 runs: 2 to 3 s each on 4 vCPUs (AMD EPYC), summing to 7 s.", "HSE06+SOC single point with band energies, 3 runs (20 atoms, 18 k-points, light settings): from 96 s (bands at 9 k-points) to 2.0 min (bands at 12 k-points) on 32 vCPUs (AMD EPYC), summing to 5.3 min.", "r²SCAN+SOC single point with band energies, 6 runs (20 atoms, 36 k-points): from 1.8 min (bands at 71 k-points) to 13 min (bands at 72 k-points) on 16 vCPUs (Intel Xeon), summing to 27 min.", "BoltzTraP2, band interpolation and Boltzmann transport, 3 runs (20 atoms, 38 bands): from 57 s (607 irreducible k-points) to 64 s (385 irreducible k-points) on 4 vCPUs (AMD EPYC), summing to 3.0 min.", "BoltzTraP2, band interpolation and search for valleys (20 atoms, 38 bands, 185 irreducible k-points): 4 s on 4 vCPUs (AMD EPYC).", "Together these used 12 vCPU-hours."]}}